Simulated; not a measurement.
{"formula": "AgCl", "space_group": "Fm-3m", "property": "relaxed structure and formation energy", "method": {"name": "r²SCAN", "program": "our DFT code", "known_error": "On oxides and halides in our tests, it missed measured formation enthalpies by 0.07 eV per atom and volumes by 1% on average. Its competing phases and elements may have used one too. Put on one zero, their energies agreed within 0.13 meV per atom in nine of ten, but about one magnetic run in fifty ended in another state."}, "notes": ["The hull is built from a list of measured and predicted phases of these elements, in the same method. Most of those were relaxed by a learned potential and then loosely by DFT, which in a few left the potential's cell as it was.", "In our tests the cohesive energies of 22 transition metals missed by 0.4 eV per atom on average, and a compound carries its elements' errors in proportion.", "The formation energy is relative to fcc Ag and Cl₂ molecules.", "r²SCAN puts Cu's and Ag's filled d levels too high, so such a compound's gap is typically 1 to 2 eV too narrow, and can close."], "values": {"formation_energy_eV_per_atom": -0.642, "energy_above_hull_meV_per_atom": 0, "cohesive_energy_eV_per_atom": 2.73, "band_gap_eV": 1.48, "gap_is_direct": false, "least_direct_gap_eV": 3.56, "density_g_per_cm3": 5.58, "volume_Å3_per_atom": 21.31, "magnetic_order": "none", "dimensions_of_bonding": 3, "is_polar": false, "nearest_neighbours_Å": {"Ag–Cl": 2.77}, "neighbours": {"Ag": "6 Cl at 2.77 Å [AgCl₆ octahedron]", "Cl": "6 Ag at 2.77 Å"}, "shortest_distances_of_other_pairs_Å": {"Ag–Ag": 3.92}, "lowest_mixture_of_other_formulas": [{"formula": "Ag7Cl8", "space_group": "Fm-3m", "share_of_atoms": 0.938, "formation_energy_eV_per_atom": -0.631, "structure_is_by_analogy": true}, {"formula": "Ag", "share_of_atoms": 0.062}], "energy_above_that_mixture_meV_per_atom": -51}, "measured": ["Measured at an unlisted temperature: a = 5.546 Å (Hull and Keen, Physical Review B, 1999; COD 9011666). The relaxed volume is 0.1% smaller.", "The measured enthalpy of formation is −0.658 eV per atom, at 298 K, taken here to be of the form with space group Fm-3m (quoted by the Engineering ToolBox).", "The measured band gap is 3.25 eV, an indirect gap, at 4.2 K, by optical absorption, on a pure crystal, taken here to be of the form with space group Fm-3m (Joesten, thesis, 1966).", "The measured least direct gap is about 5.1 eV, at an unstated temperature, from the absorption edge (quoted by Vacek, Acta Universitatis Carolinae. Mathematica et Physica, 1969).", "The measured binding energy of the exciton is about 0.04 eV, for the indirect exciton (quoted by Rana et al., arXiv:2603.22575, 2026).", "The measured electron mass is 0.302 mₑ (quoted by Rui et al., Nanomaterials, 2018).", "The measured bulk modulus is 44 GPa, from the elastic constants (quoted by Toher et al., arXiv:1611.05714, 2016).", "The measured isotropic shear modulus is 8.03 GPa, from the elastic constants (quoted by Toher et al., arXiv:1611.05714, 2016).", "The measured isotropic Poisson's ratio is 0.414, from the elastic constants (quoted by Toher et al., arXiv:1611.05714, 2016).", "The measured melting point is 728 K (quoted by Mousatov and Hartnoll, arXiv:1908.04792, 2019).", "The measured heat capacity is 25.4 J/(K·mol of atoms), at 298 K, from a thermochemical table (quoted by the CRC Handbook of Chemistry and Physics, 2000).", "The measured standard entropy is 48.15 J/(K·mol of atoms), at 298 K, from a thermochemical table (quoted by the CRC Handbook of Chemistry and Physics, 2000).", "The measured linear thermal expansion is 32.9 × 10⁻⁶/K, at room temperature (quoted by Schick et al., arXiv:1701.03966, 2017).", "The measured thermal conductivity of the lattice is 1 W/(m K), at 300 K, by the transient plane source technique (quoted by Toher et al., arXiv:1407.7789, 2014).", "The measured highest zone-centre phonon that isn't an LO mode is 119 cm⁻¹, at 25 K, from reflection spectra, on a bulk crystal (Strimer and co-authors).", "The measured static permittivity is 9.55, at 2 K (quoted on the web site ucl.ac.uk).", "Another published value of the static permittivity is 11.15, at room temperature (quoted by Young and Frederikse, Journal of Physical and Chemical Reference Data, 1973).", "The measured electronic permittivity is 4 (quoted by Lorin et al., arXiv:2009.08699, 2020).", "The measured refractive index is 1.978, for light of 10.5 μm, at 23.9 °C (quoted by Ballard et al., University of Michigan Report 2389-11-S, 1959).", "The measured electron mobility is 49.5 cm²/(V s), at 25 °C, from the electrons' drift velocity, on crystals (Haynes and Shockley, Physical Review, 1951).", "The measured heat of fusion is 6.16 kJ per mole of atoms, at 730 K, by copper-block calorimetry, on a powder (Pankratz, Bureau of Mines Report of Investigations 7430, 1970).", "The measured elastic constants are C₁₁ = 75.8 GPa, C₁₂ = 39.1 GPa and C₄₄ = 6.89 GPa, at a low temperature, from ultrasonic speeds of sound, on a single crystal (quoted by Gusev, arXiv:1801.03241, 2018).", "A measured enthalpy of formation is usually for about 298 K, and from the elements in their standard states. It includes zero-point motion and the heat that the compound and its elements take up from 0 K, which a calculated formation energy leaves out.", "A measured gap includes the effects of vibrations and of spin–orbit coupling, which usually narrow it, and an optical one is lower again by the exciton's binding. Where the gap is indirect, a value that isn't said to be direct or indirect may be the lowest direct gap.", "Measured: band gap 3.3 eV (rock-salt, indirect).", "Measured: band gap 3.2 eV (indirect).", "Measured: cohesive energy 533.3 kJ/mol (enthalpy of atomisation at 298.15 K).", "Measured: cohesive energy 127 kcal/mol, or 2.75 eV per atom.", "Measured: density 5.55 g/cm³ (halite type, X-ray density).", "Measured: density 5.56 g/cm³ (face centered cubic).", "Measured: formation enthalpy -0.6581 eV/atom (cubic, 298 K).", "Measured: formation enthalpy -127 kJ/mol (cubic, 298 K).", "Measured: formation enthalpy -30.3 kcal/mol (291 K).", "Measured: smallest direct gap 5.15 eV.", "Measured: smallest direct gap 5.15 eV (single crystal, direct transition at zone centre).", "Measured: volume 21.33 Å³/atom (diffraction)."], "structure": {"cell": {"a": 5.545}, "sites": [["Ag", "4a", 0, 0, 0], ["Cl", "4b", 0.5, 0.5, 0.5]], "relaxed_in": "r²SCAN", "before_relaxation": {"source": "a calculated one from the Materials Project", "space_group": "P2_1/m", "cell": {"a": 3.927, "b": 4.003, "c": 5.599, "beta": 95.63}, "sites": [["Ag", "2e", 0.184, 0.25, 0.2181], ["Cl", "2e", 0.2923, 0.25, 0.7374]]}}, "notes_on_the_results": {"notes": ["DFT reaches this structure both by itself and after a learned potential has taken the relaxation's first steps. No distortion of lower symmetry was looked for, except any that an order of spins or orbitals brings, so the crystal may be unstable against one.", "The crystal's relaxation began in space group P2_1/m with 4 atoms in the primitive cell, and ended within 0.03 Å of the higher symmetry of space group Fm-3m.", "Through its 6 Cl, Ag shares edges with 12 Ag, and corners with 6 Ag (Ag–Cl–Ag 180°).", "Only estimates put some other structures of this formula higher, so one may still be lower. They rest partly on a stored DFT result in VASP's r²SCAN+rVV10, shifted by a fit to the scale of our DFT code's r²SCAN, and partly on structures that a learned potential relaxed, and DFT didn't. The nearest are in space groups P6_3mc and F-43m, and are estimated to lie about 40 and 50 meV per atom higher.", "The relaxed crystal is itself among the listed phases, one from the Materials Project, and the Materials Project or the COD lists a sample in its space group.", "No moments survive from a start with parallel spins.", "The band gap is indirect, from L to Γ. The least direct gap lies at a point near k = (0.11, 0.11, 0). Here k is in the reciprocal axes of the conventional cell."]}, "run_times": {"relaxation_and_ground_state": ["Our DFT code, r²SCAN single point, 4 runs: from 4 s (2 atoms, 6×6×6 k-mesh, spin-polarised) to 7 s (4 atoms, 96 k-points, spin-polarised) on 4 vCPUs (AMD EPYC), summing to 21 s.", "Our DFT code, r²SCAN relaxation, 5 runs: from 4 s (2 atoms, 6×6×6 k-mesh, 2 steps) to 12 s (4 atoms, 420 k-points, 3 steps) on 4 vCPUs (AMD EPYC), summing to 38 s.", "Our DFT code, r²SCAN single point with band energies, 6 runs (2 atoms, 6×6×6 k-mesh): from 4 s (bands at 19 k-points) to 5 s (bands at 68 k-points) on 4 vCPUs (AMD EPYC), summing to 25 s.", "Together these used 5.6 vCPU-minutes."]}}